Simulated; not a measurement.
{"formula": "LaMgAu2Al2", "space_group": "P-3m1", "property": "plasma frequency and Fermi velocity", "method": {"name": "r²SCAN", "program": "The DFT code and BoltzTraP2 26.3.1", "known_error": "In our tests on 28 metals, its plasma frequencies missed the measured ones by 13% in the median and were mostly too high, most of all in the magnets Fe and FeSn, at 1.7 and 2.6 times the measured."}, "notes": ["BoltzTraP2 interpolated the bands from 211 irreducible k-points. The sums over the Fermi surface are at 300 K, without spin–orbit coupling. The plasma frequency is Drude's, unscreened. All electrons are taken to have one mean free path λ, which isn't calculated. Correlations that make electrons heavier are left out."], "structure": {"cell": {"a": 4.461, "c": 7.303}, "sites": [["La", "1a", 0, 0, 0], ["Mg", "1b", 0, 0, 0.5], ["Au", "2d", "1/3", "2/3", 0.3], ["Al", "2d", "1/3", "2/3", 0.6912]], "relaxed_in": "r²SCAN", "starting_structure": "a calculated one from the Alexandria database"}, "values": {"plasma_frequency_eV": 4.77, "rms_fermi_velocity_1e5_m_per_s": 6.13, "resistivity_times_mean_free_path_1e-16_ohm_m2": 13.9, "lowest_plasma_frequency_eV": 3.19, "highest_plasma_frequency_eV": 5.39, "resistivity_times_mean_free_path_along_best_axis_1e-16_ohm_m2": 11.2, "resistivity_times_mean_free_path_along_worst_axis_1e-16_ohm_m2": 26.7}, "ground_state": {"method": "r²SCAN", "program": "dft", "energy_above_hull_meV_per_atom": 31, "magnetic_order": "none"}, "notes_on_the_results": {"notes": ["The plasma frequency is 5.39 eV in the ab plane and 3.19 along c, with a root mean square of 4.77. On their own k-mesh, these sums have 0.49 states per eV and atom at the Fermi level.", "The resistivity times λ is 11.2 × 10⁻¹⁶ Ω m² in the ab plane and 26.7 along c, with a harmonic mean of 13.9."]}, "run_times": {"this_property": ["r²SCAN single point with band energies, 2 runs (6 atoms, 450 k-points): 12 s (bands at 82 k-points) and 17 s (bands at 211 k-points) on 4 vCPUs (AMD EPYC).", "r²SCAN single point with band energies (6 atoms, 450 k-points, bands at 320 k-points): 9 s on 16 vCPUs (AMD EPYC).", "BoltzTraP2, band interpolation and Boltzmann transport, 2 runs (6 atoms, 5 bands): 11 s (211 irreducible k-points) and 12 s (82 irreducible k-points) on 4 vCPUs (AMD EPYC).", "Together these used 5.9 vCPU-minutes."]}}